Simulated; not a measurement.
{"formula": "Eu2BrClF2", "space_group": "P4mm", "property": "phonon spectrum", "method": {"name": "harmonic phonons by finite displacements in r²SCAN", "program": "The DFT code for the forces and phonopy 4.13 for the interpolation, with our own scripts for the force constants and sums", "known_error": "In our tests of r²SCAN on magnetic insulators, mostly with a U, the highest optical frequency at Γ, without any longitudinal shift, was typically 1% from the measured one and at worst 35% (17 crystals), and the entropy, which lacks the spins' part, up to 22% too low (4)."}, "notes": ["The force constants are from frozen waves at 7 distinct wavevectors, on a superlattice that is at least 11 Å across.", "The LO–TO splitting is from Born charges and ε∞ found by perturbation theory with PBEsol+U, on the crystal as relaxed in PBEsol+U, with a U of 8.8 eV on Eu, so the longitudinal modes and the highest frequency are less sure than the rest.", "The optical frequencies at Γ are without the shift of the longitudinal modes.", "The sums over the modes are given whether or not the crystal survives to each temperature, and leave out anharmonicity, thermal expansion and the spins' part.", "An instability between the calculated wavevectors could be missed, as could a weak one to a uniform strain.", "The Debye temperature is that of a Debye spectrum with the same mean frequency, and can lie far from the usual one, which rests on the sound waves.", "The dispersion's lines are in the reciprocal axes of the conventional cell, and run from Γ up to the wave that doubles the primitive cell. A point with * is interpolated, which is least sure for the lowest branches, and can make a real mode imaginary. At ζ = 0 the longitudinal modes have their shift for that direction.", "The remaining notes are on the crystal's structure and ground state.", "r²SCAN can make the volume of a compound of divalent Eu 5% too small.", "r²SCAN puts europium's filled 4f states too high, so the real gap may be much wider than r²SCAN's.", "r²SCAN can choose the wrong magnetic order, or give one to a crystal that really has none."], "caution": "The crystal's structure or ground state is in some doubt; see the notes after the results.", "values": {"has_imaginary_modes": false, "highest_frequency_cm-1": 359, "optical_frequencies_at_gamma_cm-1": [77, 77, 102, 112, 112, 120, 146, 146, 157, 217, 217, 243, 284, 284, 305], "highest_longitudinal_frequency_at_gamma_cm-1": 359, "frequencies_at_zone_boundary_cm-1": {"Z": [37, 37, 53, 66, 66, 92, 112, 112, 145, 147, 147, 174, 217, 217, 243, 284, 284, 357], "R": [55, 66, 72, 81, 96, 100, 102, 133, 137, 137, 147, 161, 246, 253, 257, 260, 276, 282], "X": [57, 71, 80, 81, 102, 102, 108, 126, 129, 138, 143, 158, 246, 253, 257, 260, 279, 284], "M": [66, 81, 84, 84, 103, 103, 115, 129, 129, 141, 157, 157, 192, 209, 247, 247, 310, 322], "A": [75, 77, 86, 86, 104, 104, 120, 132, 132, 135, 153, 153, 192, 209, 248, 248, 305, 320]}, "dispersion_cm-1": {"(ζ, 0, 0)": {"ζ = 0": [0, 0, 0, 77, 78, 102, 112, 120, 124, 146, 157, 158, 217, 243, 280, 284, 290, 305], "ζ = 1/8*": [22, 22, 37, 78, 85, 101, 111, 115, 128, 145, 150, 162, 219, 243, 278, 283, 289, 301], "ζ = 1/4*": [42, 43, 69, 80, 88, 106, 109, 113, 130, 142, 144, 163, 227, 245, 272, 277, 286, 292], "ζ = 3/8*": [54, 61, 81, 82, 96, 105, 106, 124, 128, 139, 142, 161, 238, 249, 263, 268, 282, 286], "ζ = 1/2": [57, 71, 80, 81, 102, 102, 108, 126, 129, 138, 143, 158, 246, 253, 257, 260, 279, 284]}, "(ζ, ζ, 0)": {"ζ = 0": [0, 0, 0, 77, 78, 102, 112, 120, 124, 146, 157, 158, 217, 243, 280, 284, 290, 305], "ζ = 1/8*": [30, 31, 51, 85, 85, 99, 112, 113, 127, 147, 148, 164, 215, 244, 275, 280, 292, 298], "ζ = 1/4*": [52, 57, 78, 96, 98, 99, 114, 116, 121, 139, 151, 163, 209, 245, 249, 268, 295, 305], "ζ = 3/8*": [60, 77, 80, 92, 102, 106, 112, 124, 129, 139, 155, 157, 200, 220, 247, 253, 305, 317], "ζ = 1/2": [66, 81, 84, 84, 103, 103, 115, 129, 129, 141, 157, 157, 192, 209, 247, 247, 310, 322]}, "(0, 0, ζ)": {"ζ = 0": [0, 0, 0, 77, 77, 112, 112, 117, 138, 146, 146, 174, 217, 217, 243, 284, 284, 359], "ζ = 1/8*": [12, 12, 17, 76, 76, 112, 112, 113, 139, 147, 147, 174, 217, 217, 243, 284, 284, 359], "ζ = 1/4*": [24, 24, 34, 73, 73, 106, 112, 112, 142, 147, 147, 174, 217, 217, 243, 284, 284, 358], "ζ = 3/8*": [33, 33, 47, 69, 69, 97, 112, 112, 145, 147, 147, 174, 217, 217, 243, 284, 284, 358], "ζ = 1/2": [37, 37, 53, 66, 66, 92, 112, 112, 145, 147, 147, 174, 217, 217, 243, 284, 284, 357]}}, "density_of_states": {"bin_width_cm-1": 20, "percent_of_modes": [0, 2, 6, 9, 9, 16, 12, 11, 2, 0, 4, 3, 10, 5, 6, 4, 0, 0]}, "mean_frequency_cm-1": 158, "mean_frequency_by_element_cm-1": {"Eu": 96, "Br": 109, "Cl": 144, "F": 252}, "debye_temperature_of_the_mean_frequency_K": 304, "widest_gap_cm-1": 18, "branch_groups": [{"branches": 12, "range_cm-1": [0, 174], "kinetic_energy_percent": {"Eu": 49, "Br": 25, "Cl": 24}}, {"branches": 6, "range_cm-1": [192, 359], "kinetic_energy_percent": {"F": 94}}], "zero_point_energy_meV_per_atom": 29.4, "vibrational_free_energy_meV_per_atom": {"50 K": 29, "100 K": 24, "200 K": 3, "298 K": -29, "600 K": -171, "1000 K": -419}, "vibrational_entropy_J_per_K_mol_atoms": {"50 K": 4.6, "100 K": 13.3, "200 K": 26.8, "298 K": 36.0, "600 K": 52.9, "1000 K": 65.5}, "isochoric_heat_capacity_J_per_K_mol_atoms": {"50 K": 8.6, "100 K": 16.5, "200 K": 22.0, "298 K": 23.5, "600 K": 24.6, "1000 K": 24.8}, "isochoric_specific_heat_at_298_K_J_per_g_K": 0.309, "mean_on_site_force_constant_N_per_m": {"Eu": 99, "Br": 60, "Cl": 46, "F": 74}, "rms_displacement_along_one_axis_at_298_K_Å": {"Eu": 0.098, "Br": 0.107, "Cl": 0.119, "F": 0.107}, "rms_displacement_along_one_axis_at_0_K_Å": {"Eu": 0.037, "Br": 0.046, "Cl": 0.06, "F": 0.063}, "rms_displacement_by_axis_at_298_K_Å": {"Eu": {"c": 0.111, "perpendicular to c": 0.092}, "Br": {"c": 0.106, "perpendicular to c": 0.108}, "Cl": {"c": 0.128, "perpendicular to c": 0.114}, "F": {"c": 0.113, "perpendicular to c": 0.104}}}, "structure": {"cell": {"a": 4.127, "c": 7.238}, "sites": [["Eu", "1a", 0, 0, 0], ["Eu", "1b", 0.5, 0.5, 0.3911], ["Br", "1a", 0, 0, 0.5595], ["Cl", "1b", 0.5, 0.5, 0.857], ["F", "2c", 0.5, 0, 0.1982]], "relaxed_in": "r²SCAN", "starting_structure": "a calculated one, made by putting other elements into a structure from the Materials Project or the Crystallography Open Database and relaxing it with the learned potential PET-OMat"}, "ground_state": {"method": "r²SCAN", "program": "dft", "energy_above_hull_meV_per_atom": 6, "magnetic_order": "ferromagnetic", "kind_of_order_is_decided_in_this_method": false}, "notes_on_the_results": {"notes": ["The zone's boundary is listed only where a wave doubles the cell. The softest mode there has 79% of its kinetic energy on Eu and 11% on Br, and moves the atoms mostly perpendicular to c.", "The forces are those of its calculated ferromagnetic order at 0 K.", "The remaining notes are on the crystal's structure and ground state.", "The magnetic order is undecided, since the lowest states are too close to rank with confidence.", "The gap depends on the order: in r²SCAN and on the same k-points, another state, with opposed spins and no net moment, has a gap that is 0.15 eV wider."]}, "run_times": {"this_property": ["r²SCAN single point (6 atoms, 256 k-points, spin-polarised): 43 s on 4 vCPUs (Intel Xeon).", "r²SCAN single point, 44 runs (spin-polarised): from 16 s (6 atoms, 256 k-points) to 3.4 min (24 atoms, 64 k-points) on 16 vCPUs (Intel Xeon), summing to 48 min.", "PBEsol+U single point, 2 runs (6 atoms, spin-polarised): 12 s (72 k-points) and 24 s (300 k-points) on 4 vCPUs (Intel Xeon).", "PBEsol+U relaxation (6 atoms, 72 k-points, spin-polarised, 6 steps): 23 s on 4 vCPUs (Intel Xeon).", "PBEsol+U single point with band energies, 2 runs (6 atoms, 300 k-points, spin-polarised): 22 s (bands at 3 k-points) and 26 s (bands at 66 k-points) on 4 vCPUs (Intel Xeon).", "PBEsol+U DFPT permittivity and Born charges with their ground state (6 atoms, 72 k-points, further k-points of its own for the field's response, spin-polarised): 55 s on 4 vCPUs (Intel Xeon).", "phonopy, phonon spectrum and thermal properties from given force constants (6 atoms): 1 s on 4 vCPUs (AMD EPYC).", "phonopy, phonon density of states from given force constants (6 atoms): 2 s on 4 vCPUs (AMD EPYC).", "phonopy, phonon dispersion from given force constants (6 atoms): 1 s on 4 vCPUs (AMD EPYC).", "Together these used 13 vCPU-hours."]}}